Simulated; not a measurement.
{"formula": "Ba6ZnAl", "space_group": "I4/mmm", "property": "surface energy and work function", "of": {"face": "(0 0 1)", "terminations": ["Ba, with Ba at 0.20 Å beneath it as cut", "2 Ba, with ZnAl at 1.90 Å beneath it as cut"]}, "method": {"name": "r²SCAN on a slab", "program": "dft", "known_error": "In our r²SCAN tests on four faces of Fe and Ni, work functions were 0.25 to 1.0 eV too low, and Fe's mean surface energy matched measurement; other magnets' are untested."}, "notes": ["The slab was started in the crystal's magnetic order, and no other was tried at the face.", "The surface stress is rough: in our test on one face of a metal, it went from 0.8 to 1.9 N/m with the mesh and the thickness.", "The cut breaks 22.4 Ba–Ba (4.69 to 4.84 Å) bonds per nm², for the two new faces together.", "The slab's two sides differ, so its energy and stress are their means, and any pair of numbers is in the order of the terminations.", "The slab is bare and stoichiometric. A learned potential (PET-OMat) chose its cut and starting positions, from which r²SCAN relaxed it, with its middle held. A reconstruction may have been missed, and no other thickness was tried.", "The remaining notes are on the crystal's structure and ground state.", "r²SCAN can give a metal moments that are too large, or that the real one lacks, and can choose the wrong order."], "caution": "Some of these results are doubtful; see the notes after them.", "structure": {"cell": {"a": 5.98, "c": 22.448}, "sites": [["Ba", "4e", 0, 0, 0.2545], ["Ba", "8g", 0, 0.5, 0.0849], ["Zn", "2a", 0, 0, 0], ["Al", "2b", 0, 0, 0.5]], "relaxed_in": "r²SCAN", "starting_structure": "a calculated one from the Alexandria database", "slab": {"atoms": 8, "thickness_A": 11.2, "surface_cell": {"a": 5.98, "b": 5.98, "gamma": 90.0}}}, "values": {"mean_surface_energy_J_per_m2": 0.27, "work_function_eV": [2.53, 2.53], "mean_tensile_surface_stress_averaged_over_directions_N_per_m": 0.2, "outer_atoms_move_out_from_slab_middle_A": [{"Ba": -0.15}, {"Ba": -0.01}]}, "ground_state": {"method": "r²SCAN", "program": "dft", "energy_above_hull_meV_per_atom": 34, "magnetic_order": "ferromagnetic", "kind_of_order_is_decided_in_this_method": false}, "notes_on_the_results": {"notes": ["The atoms of so soft a crystal can stay where the learned potential left them, with forces under the limit, so the outer atoms' moves are unsure.", "The remaining notes are on the crystal's structure and ground state.", "The magnetic order is undecided, since a rougher run with opposed spins, which are slight within the atomic spheres, ended near or below parallel spins and wasn't followed up."]}, "run_times": {"this_property": ["The learned potential PET-OMat, first guess at the structure, which DFT may not use (8 atoms): 7 s on 4 vCPUs (Intel Xeon).", "The learned potential PET-OMat, screening and relaxations of candidate slabs, 3 runs (at most 96 atoms): from 52 s (1 face) to 5.2 min (14 faces) on 16 vCPUs (AMD EPYC), summing to 7.1 min.", "r²SCAN relaxation in a fixed cell, 7 runs (spin-polarised, cell with vacuum): from 42 s (8 atoms, 49 k-points, 5 steps) to 27 min (48 atoms, 12 k-points, 7 steps) on 16 vCPUs, summing to 77 min.", "r²SCAN single point (8 atoms, 100 k-points, spin-polarised, cell with vacuum): 3.4 min on 4 vCPUs (Intel Xeon).", "r²SCAN single point, 10 runs (spin-polarised): from 84 s (8 atoms, 600 k-points) to 18 min (48 atoms, 20 k-points, cell with vacuum) on 16 vCPUs, summing to 64 min.", "Together these used 40 vCPU-hours.", "These runs were for 6 cuts of its faces together."]}}